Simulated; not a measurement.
{"fragment": "Ta(CH3)", "formula": "TaCH3", "face": "Al₃Ta(110)", "about": "Part of a network of reactions for the thermal atomic layer deposition of Al3Ta on itself. The slab was cut from the crystal at rev-vdW-DF2's lattice (a = 3.846, c = 8.550 Å), and is 8.1 Å thick, with its lowest 57% of atoms held and Al outermost. In rev-vdW-DF2 it had the lowest surface energy of 23 endings of 9 low-index faces that aren't polar, each in its smallest cell, at chemical potentials midway between those of the film's equilibria with its two neighbouring solids. In rev-vdW-DF2's tests of this slab with Cl, CO and an adatom, a finer k-mesh than the energies' moved an energy of adsorption by up to 0.01 eV (0.7%), a wider cell (where the site was the same) by 0.01 eV (0.6%), and more held layers by 0.04 eV (2.3%), where the percentages are of those energies' mean size.", "method": "Plane-wave PAW DFT. rev-vdW-DF2 made the structures and vibrations, from starts that learned potentials proposed, and r²SCAN+rVV10, optB88-vdW and RPBE are single points on those structures. optB88-vdW is close kin to rev-vdW-DF2, so their agreement shows little, and RPBE has no dispersion, so it binds large fragments too weakly. A star marks what is adsorbed. Each fragment is alone in its cell on a clean face, where a film that grows is crowded and rough. Energies are electronic, with no zero-point energy unless they say so. The slab is Al66Ta18, with its lowest 48 atoms held, in a cell of 1.40 nm² by 25 Å, with a dipole correction. Its k-mesh is 2×2 shifted for structures and 3×3 for energies, which are extrapolated from a Gaussian smearing of 0.2 eV. Each energy had a search for lower electronic states. rev-vdW-DF2's also tested for a magnet, and the other methods have spin only where it found one. Free molecules and solids were relaxed in rev-vdW-DF2 too, in cells and meshes of their own, and each method has one cutoff for them and the slab. Atoms count as bonded within 1.22 times the sum of their covalent radii plus 0.1 Å, and hollows of different stacking aren't told apart. Wavenumbers are with the slab held still, so by the reduced mass the stretch of a bond to one of its atoms is too low, by up to about half where that atom is much the lighter.", "search": "The learned potential PET-MAD relaxed 40 starts, which were made by docking it at random sites. It then tried 16 changes to the lowest. Another learned potential relaxed 96 more starts. DFT relaxed 4 of the proposed structures.", "known_errors": ["Against 9 binding energies of H, O and small molecules on Ru, Rh and Ir, derived from measurements, the mean absolute error was 0.33 eV (29% of the mean size) in rev-vdW-DF2, 0.49 (43%) in r²SCAN+rVV10, 0.33 (29%) in optB88-vdW and 0.29 (25%) in RPBE. In rev-vdW-DF2, all of them were too strong. RPBE's error is mostly that of NH₃ and two alkanes, which it binds too weakly or not at all. In rev-vdW-DF2, 7 differences between them of over 0.2 eV (0.61 on average) were 25% off, and 100% had the right sign. So rev-vdW-DF2 missed our pass mark (0.2 eV and 25%, with differences under 50% off and 85% right in sign). Trends between faces are barely tested. No measured case had a halogen, a precursor or a large ligand, or was on Mo or a compound.", "In all 26 whole reactions that were checked against tabulated enthalpies (of metal halides, carbonyls and RuO₄), all four methods put the way from the gaseous precursor to the film too far uphill, by a mean 1.6 to 1.9 eV a molecule (47% to 57% of the mean size). Their spread doesn't show this error, and how it's shared among the steps is unknown.", "A random 75 early fragments were searched again, about three times as hard and from another seed. In rev-vdW-DF2 that found a state over 0.1 eV lower (3% of a mean formation energy) in 6 of them, by at most 0.8 eV. The larger ones among them had had about 50 to 65 starts on PET-MAD, where later ones have 112."], "formation_energy_eV": {"reaction": "Ta(solid) + CH4(g) → Ta(CH3)* + 0.5 H2(g)", "rev-vdW-DF2": 2.06, "r²SCAN+rVV10": 2.16, "optB88-vdW": 1.98, "RPBE": 2.18, "range": "0.20 eV, 10% of their mean size (0.18 eV without RPBE)", "signs": "agree"}, "in_rev-vdW-DF2": {"bonded": "Ta to 5 Al and 1 Ta", "bonds_to_the_slab_Å": {"Ta1–Ta(s)": [2.61], "Ta1–Al(s)": [2.73, 2.73, 2.88, 2.88, 3.31]}, "own_bonds_Å": {"Ta1–C2": 2.16, "C2–H3": 1.1, "C2–H4": 1.11, "C2–H5": 1.11}, "bader_charge_e": -0.27, "bader_charges_e": {"Ta1": 0.24, "C2": -0.49, "H3": 0.0, "H4": -0.01, "H5": -0.01}, "work_function_eV": {"clean": 4.01, "with_it": 4.07}, "d_band_centre_of_the_bonded_atoms_when_clean_eV": 0.47, "largest_move_of_a_slab_atom_Å": 0.27, "wavenumbers_cm-1": "63 80 116 122 150 225 386 420 541 1127 1344 1359 2825 2878 2980", "poses_and_their_eV_above_it_on_the_structures_mesh": [["Ta to 5 Al and 1 Ta", 0.0], ["Ta to 5 Al", 0.01], ["Ta to 5 Al and 1 Ta; C to 1 Al", 0.12]], "structure_Å": "Ta1 0.00 0.00 1.23; C2 1.65 0.00 2.62; H3 2.72 0.01 2.39; H4 1.45 0.90 3.26; H5 1.45 -0.89 3.26; Ta(s) 0.28 0.00 -1.37; Al(s) -2.44 0.00 -1.01; Al(s) -1.17 2.25 0.23; Al(s) 1.55 -2.13 0.07; Al(s) 1.55 2.12 0.06; Al(s) -1.17 -2.25 0.23"}, "run_times": ["a search for a fragment's poses with the learned potential PET-MAD (89 atoms): 211 s on 16 vCPUs (AMD EPYC).", "relaxations with a learned potential, and not DFT (89 atoms): 17 s on one shared H100.", "rev-vdW-DF2 relaxation of a slab, 5 runs (84 to 89 atoms): 35 to 376 s each on 16 vCPUs (AMD EPYC, Intel Xeon).", "rev-vdW-DF2 single point on a slab, with a search for lower electronic states, 4 runs (84 to 89 atoms): 18 to 952 s each on 16 vCPUs (AMD EPYC, Intel Xeon).", "r²SCAN+rVV10 single point on a slab, with a search for lower electronic states, 2 runs (84 to 89 atoms): 126 to 417 s each on 16 vCPUs (AMD EPYC, Intel Xeon).", "optB88-vdW single point on a slab, with a search for lower electronic states, 2 runs (84 to 89 atoms): 29 to 222 s each on 16 vCPUs (AMD EPYC, Intel Xeon).", "RPBE single point on a slab, with a search for lower electronic states, 2 runs (84 to 89 atoms): 28 to 41 s each on 16 vCPUs (AMD EPYC).", "rev-vdW-DF2 force constants of an adsorbate by finite differences in the DFT code (89 atoms): 386 s on 16 vCPUs (AMD EPYC)."]}